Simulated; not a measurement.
{"formula": "KCu2CrCl8", "space_group": "P-1", "property": "orbital make-up of the electronic states", "method": {"name": "r²SCAN+U+rVV10 (U = 3 eV on Cu and 1 eV on Cr), with Löwdin's projections of the states", "program": "our DFT code", "known_error": "In our tests on eleven compounds of Cr to Ni, VASP's U, which acts on other orbitals than our DFT code's, gave the d states 1 to 9 points more of the valence edge, in one made the lowest empty state another band's, and moved the d states' centre up by up to 0.4 eV and the anion's p down by up to 0.6 in the five where those were compared, while another choice of orbitals often changes a share by 10 to 60% of itself."}, "notes": ["Our DFT code projects the states on free atoms' orbitals, made orthogonal by Löwdin's method, and our own script averages over energy, so counts and shares are approximate.", "A shell's centre is the mean energy of the middle 80% of its filled states, over all its element's atoms, and its marks are the means around their 10% and 90% points. Its count includes its share of the bonds, so a formally empty shell has one too.", "Energies are from the valence-band top, and states are counted down to −12 eV, or −17 for K 3p, Cr 3d and Cl 3p. A shell may have gaps between its marks, so its centre is a mean and needn't be a level. Weight in a distant band can pull a mark far out, and the centre too.", "The U lowers the filled states of the shell that it acts on and raises the empty ones, so these figures depend on its size.", "The shares of the highest filled and the lowest empty state are means over any states that are degenerate with them. Those within 0.3 eV can differ, since a flatter band nearby can outweigh that state.", "The rest of the states lies in shells that aren't named, such as most elements' outer s, or in no orbital, as between the atoms. Most metals' empty p shells aren't projected on, so their neighbours' counts and shares take in part of that weight.", "The remaining notes are on the crystal's structure and ground state.", "In our tests on five chlorides and bromides, the gap in r²SCAN with a U was up to 1.5 eV too narrow.", "r²SCAN+U+rVV10 can choose the wrong magnetic order, or give one to a crystal that really has none."], "caution": "The crystal's structure or ground state is in some doubt; see the notes after the results.", "values": {"filled_shells": {"K 3p": {"electrons_per_atom": 6.0, "centre_eV": -11.87, "lower_mark_eV": -11.9, "upper_mark_eV": -11.8}, "Cu 3d": {"electrons_per_atom": 9.3, "centre_eV": -3.42, "lower_mark_eV": -5.0, "upper_mark_eV": -1.6}, "Cr 3d": {"electrons_per_atom": 4.5, "centre_eV": -2.02, "lower_mark_eV": -5.0, "upper_mark_eV": -0.3}, "Cl 3p": {"electrons_per_atom": 5.5, "centre_eV": -2.02, "lower_mark_eV": -4.1, "upper_mark_eV": -0.4}}, "shares_within_0.3_eV_of_the_valence_band_top_percent": {"Cl 3p": 77, "Cr 3d": 13, "Cu 3d": 8, "the rest": 1}, "shares_within_0.3_eV_of_the_conduction_band_bottom_percent": {"Cu 3d": 54, "Cl 3p": 43, "the rest": 2}, "shares_of_the_highest_filled_state_percent": {"Cl 3p": 73, "Cr 3d": 19, "Cu 3d": 6, "the rest": 1}, "shares_of_the_lowest_empty_state_percent": {"Cu 3d": 57, "Cl 3p": 39, "the rest": 3}}, "structure": {"cell": {"a": 5.87, "b": 6.396, "c": 8.234, "alpha": 71.1, "beta": 80.51, "gamma": 85.47}, "sites": [["K", "1a", 0, 0, 0], ["Cu", "2i", 0.4337, 0.4934, 0.2085], ["Cr", "1g", 0, 0.5, 0.5], ["Cl", "2i", 0.1396, 0.4947, 0.7557], ["Cl", "2i", 0.2763, 0.23, 0.4568], ["Cl", "2i", 0.2722, 0.7594, 0.3275], ["Cl", "2i", 0.4942, 0.7588, 0.9388]], "relaxed_in": "r²SCAN+U+rVV10 (U = 3 eV on Cu and 1 eV on Cr)", "starting_structure": "a calculated one from the Alexandria database"}, "ground_state": {"method": "r²SCAN+U+rVV10", "program": "our DFT code", "energy_above_hull_meV_per_atom": 36, "magnetic_order": "antiferromagnetic"}, "notes_on_the_results": {"notes": ["The highest energy at which K 3p holds most of the states is −11.82 eV, and the next band begins 6.20 eV above that.", "The remaining notes are on the crystal's structure and ground state.", "The electrons with a U may settle in several states, and this is the lowest that a search found in this cell."]}, "run_times": {"this_property": ["Our DFT code, r²SCAN+U+rVV10 single point with density of states (24 atoms, 48 k-points, 448-point k-mesh for the density of states, spin-polarised): 4.9 min on 16 vCPUs (Intel Xeon)."]}}